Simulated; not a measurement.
{"formula": "Mg3BN3", "space_group": "P6_3/mmc", "property": "relaxed structure and formation energy", "method": {"name": "r²SCAN", "program": "dft", "known_error": "On compounds other than oxides and halides in our tests, it missed measured formation enthalpies by 0.06 eV per atom and volumes by 1.6% on average. Its competing phases and elements may have used one too. Put on one zero, their energies agreed within 0.13 meV per atom in nine of ten, but about one magnetic run in fifty ended in another state."}, "notes": ["A learned potential took the relaxation's first steps, and DFT finished it. No distortion of lower symmetry was looked for, except any that an order of spins or orbitals brings, so the crystal may be unstable against one.", "The hull is built from a list of measured and predicted phases of these elements, in the same method. Most of those were relaxed by a learned potential and then loosely by DFT, which in a few left the potential's cell as it was.", "A label such as Mg1 counts that element's sites, in the structure's order.", "The formation energy is relative to hcp Mg, α-rhombohedral B and N₂ molecules.", "The gap in r²SCAN is typically 20 to 30% too narrow, by our tests."], "structure": {"cell": {"a": 3.535, "c": 16.006}, "sites": [["Mg", "2b", 0, 0, 0.25], ["Mg", "4f", "1/3", "2/3", 0.1227], ["B", "2a", 0, 0, 0], ["N", "2c", "1/3", "2/3", 0.25], ["N", "4e", 0, 0, 0.0837]], "relaxed_in": "r²SCAN", "before_relaxation": {"source": "a measured one from the Crystallography Open Database", "space_group": "P6_3/mmc", "cell": {"a": 3.545, "c": 16.035}, "sites": [["Mg", "2b", 0, 0, 0.25], ["Mg", "4f", "1/3", "2/3", 0.1231], ["B", "2a", 0, 0, 0], ["N", "2c", "1/3", "2/3", 0.25], ["N", "4e", 0, 0, 0.0834]]}}, "values": {"formation_energy_eV_per_atom": -1.036, "energy_above_hull_meV_per_atom": 16, "cohesive_energy_eV_per_atom": 4.71, "band_gap_eV": 1.83, "gap_is_direct": true, "least_direct_gap_eV": 1.83, "density_g_per_cm3": 2.41, "volume_Å3_per_atom": 12.37, "magnetic_order": "none", "dimensions_of_bonding": 3, "is_polar": false, "nearest_neighbours_Å": {"B–N": 1.34, "Mg–N": 2.04}, "neighbours": {"Mg1": "5 N (3 at 2.04 and 2 at 2.66 Å) [distorted MgN₅ trigonal bipyramid]", "Mg2": "4 N (1 at 2.04 and 3 at 2.13 Å) [MgN₄ tetrahedron]", "B": "2 N at 1.34 Å (180° apart)", "N1": "5 Mg at 2.04 Å", "N2": "1 B at 1.34 Å and 4 Mg (3 at 2.13 and 1 at 2.66 Å)"}, "shortest_distances_of_other_pairs_Å": {"Mg–Mg": 2.88}, "lowest_mixture_of_other_formulas": [{"formula": "Mg3N2", "space_group": "Ia-3", "share_of_atoms": 0.714, "formation_energy_eV_per_atom": -0.922, "structure_is_from": "the Materials Project"}, {"formula": "BN", "space_group": "P6_3/mmc", "share_of_atoms": 0.286, "formation_energy_eV_per_atom": -1.379, "structure_is_from": "the Materials Project"}], "energy_above_that_mixture_meV_per_atom": 16}, "measured": ["Measured at an unlisted temperature: a = 3.545 Å and c = 16.035 Å (Research Laboratory on Engineering Materials, Tokyo Institute of Technology: Report 19, 29, 1994; COD 1511235). The relaxed volume is 0.7% smaller. In the measured cell, the relaxed fractional coordinates put every atom within 0.01 Å of its measured place.", "Measured: density 2.4 g/cm³ (hexagonal, Mg3BN3(I), low-pressure phase, calculated from lattice parameters).", "Measured: density 2.39 g/cm³ (hexagonal, Mg3BN3(I), low-pressure phase).", "Measured: volume 12.46 Å³/atom (diffraction)."], "notes_on_the_results": {"notes": ["Through its 5 N, Mg1 shares edges with 6 Mg, and corners with 6 Mg (Mg–N–Mg 120°). Through its 4 N, Mg2 shares edges with 3 Mg, and corners with 7 Mg (Mg–N–Mg 112 to 180°). That count leaves out B.", "Only estimates put some other structures of this formula higher, so one may still be lower. They rest partly on a stored DFT result in the DFT code's r²SCAN+rVV10, shifted by a fit to the scale of the DFT code's r²SCAN, and partly on a structure that a learned potential relaxed, and DFT didn't. The nearest are in space groups P6_3/m and P4/mmm, and are estimated to lie about 30 and 50 meV per atom higher.", "The relaxed crystal is itself among the listed phases, one from the Materials Project, and the Materials Project or the COD lists a sample in its space group.", "No moments survive from a start with parallel spins.", "The band gap is direct, at Γ."]}, "run_times": {"relaxation_and_ground_state": ["r²SCAN single point, 2 runs (14 atoms): 10 s (98 k-points, spin-polarised) and 10 s (363 k-points) on 4 vCPUs (AMD EPYC).", "r²SCAN relaxation (14 atoms, 98 k-points, 6 steps): 11 s on 4 vCPUs (AMD EPYC).", "r²SCAN single point with band energies, 2 runs (14 atoms, 98 k-points): 6 s (bands at 3 k-points) and 10 s (bands at 52 k-points) on 4 vCPUs (AMD EPYC).", "Together these used 3.1 vCPU-minutes."]}}